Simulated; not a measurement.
{"step": "SiN* → N* + Si*", "face": "NiAl(110)", "about": "Part of a survey of atoms and small clusters of C, B, Si and P, some with N or O, which a precursor or co-reactant might leave in the thermal atomic layer deposition of NiAl on itself. The slab was cut from the crystal at rev-vdW-DF2's lattice (a = 2.881 Å), and is 6.2 Å thick, with its lowest 50% of atoms held and Al and Ni outermost. In rev-vdW-DF2 it had the lowest surface energy of 8 endings of 5 low-index faces that aren't polar, each in its smallest cell, at chemical potentials midway between those of the film's equilibria with its two neighbouring solids. In rev-vdW-DF2's tests of this slab with Cl, CO and an adatom, a finer k-mesh than the energies' moved an energy of adsorption by up to 0.02 eV (1.2%), a wider cell (where the site was the same) by 0.01 eV (1.1%), and more held layers by 0.04 eV (2.9%), where the percentages are of those energies' mean size.", "method": "Plane-wave PAW DFT in our DFT code. rev-vdW-DF2 made the structures and vibrations, from starts that learned potentials proposed, and r²SCAN+rVV10, optB88-vdW and RPBE are single points on those structures. optB88-vdW is close kin to rev-vdW-DF2, so their agreement shows little, and RPBE has no dispersion, so it binds large fragments too weakly. A star marks what is adsorbed. Each fragment is alone in its cell on a clean face, where a film that grows is crowded and rough. Energies are electronic, with no zero-point energy unless they say so. The slab is Al32Ni32, with its lowest 32 atoms held, in a cell of 0.94 nm² by 22.5 Å, with a dipole correction. Its k-mesh is 2×2 shifted for structures and 3×3 for energies, which are extrapolated from a Gaussian smearing of 0.2 eV. Each energy had a search for lower electronic states. rev-vdW-DF2's also tested for a magnet, and the other methods have spin only where it found one. Wavenumbers are with the slab held still, so by the reduced mass the stretch of a bond to one of its atoms is too low, by up to about half where that atom is much the lighter. Reactants and products are each at their lowest found, and apart, from runs that aren't among those timed here. Atoms count as bonded within 1.22 times the sum of their covalent radii plus 0.1 Å, and hollows of different stacking aren't told apart.", "search": "The learned potential PET-MAD began 18 scans and 40 guesses with the bonds half made, and refined the lowest, which it also tried at 24 other places. Another learned potential climbed from 32 copies of the lowest tops. DFT tried 2 of the lowest paths, and a lower one may exist. Moves between sites and conformers are taken to be faster than the step. One calculator jumped between all these structures, which is the likely cause of any warning on its trajectory's energy.", "known_errors": ["Against 15 barriers of small molecules on Ru, Rh, Ir and NiAl, derived from measurements (three are those of functionals that match molecular beams, one of them RPBE), the mean absolute error was 0.41 eV (46% of the mean size) in rev-vdW-DF2, 0.50 (55%) in r²SCAN+rVV10, 0.35 (39%) in optB88-vdW and 0.16 (18%) in RPBE. On average rev-vdW-DF2 put the 7 from the gas 0.56 eV (77%) too low, the 5 splittings on the surface 0.29 eV (31%) too low and the 3 recombinations 0.28 eV (22%) too high. In rev-vdW-DF2, 29 differences between them of over 0.2 eV (0.87 on average) were 58% off, and 86% had the right sign. So rev-vdW-DF2 missed our pass mark (0.2 eV and 25%, with differences under 50% off and 85% right in sign). RPBE met it. Trends between faces are barely tested. No measured case had a halogen, a precursor or a large ligand, or was on Mo or a silicide.", "No measured case had B, Si, P, a bare cluster or a C–C scission, and the error in an energy of formation grows with each atom.", "A random 162 steps were searched again on PET-MAD alone, about three times as hard and from another seed. In rev-vdW-DF2 its top was over 0.1 eV lower (about 14% of a typical barrier) in 24, and that much higher in 11. Only 10 of the lower ones were converged saddles that lead to the products, and those were at most 0.5 eV lower.", "As a test of the program alone, VASP made r²SCAN+rVV10 single points on the same structures for 1099 steps of smaller fragments without spin. Its barriers differed from our DFT code's by a mean 0.004 eV (0.6% of their mean size), and by at most 0.03."], "outcome": "The top is a saddle that was converged on DFT's forces, with a negative curvature along its mode. DFT relaxations from its two sides gave the structures before and after it. Those could stop at 0.05 eV/Å, so either may be a shelf and no true minimum.", "top_above_the_reactants_eV": {"rev-vdW-DF2": 1.02, "r²SCAN+rVV10": 1.05, "optB88-vdW": 1.0, "RPBE": 1.04, "range": "0.05 eV, 5% of their mean size (0.05 eV without RPBE)"}, "reaction_energy_eV": {"rev-vdW-DF2": 0.4, "r²SCAN+rVV10": 0.32, "optB88-vdW": 0.42, "RPBE": 0.45, "range": "0.13 eV, 33% of their mean size (0.10 eV without RPBE)", "signs": "agree"}, "rates": {"about": "By transition-state theory, at kT/h over the highest in free energy of the top and the two sides, with no tunnelling, diffusion or count of equivalent paths. Where two fragments meet, a constant is per site, and is to be multiplied by both coverages. The adsorbate's atoms vibrate harmonically on a rigid slab, with imaginary modes and those under 50 cm⁻¹ raised to that, which understates the entropy of what is loosely bound.", "°C": [200, 300, 400], "forward": {"rev-vdW-DF2_zero_point_change_to_the_top_eV": -0.03, "rev-vdW-DF2_prefactor_over_the_top_at_300_°C_per_s": "8.3e+12", "log10_rate_constant_per_s": {"rev-vdW-DF2": [2.3, 4.2, 5.5], "r²SCAN+rVV10": [2.0, 3.9, 5.3], "optB88-vdW": [2.5, 4.4, 5.7], "RPBE": [2.1, 4.1, 5.4], "range": [0.5, 0.5, 0.4], "range_without_RPBE": [0.5, 0.5, 0.4]}}, "backward": {"rev-vdW-DF2_zero_point_change_to_the_top_eV": -0.02, "rev-vdW-DF2_prefactor_over_the_top_at_300_°C_per_s": "8.0e+12", "log10_rate_constant_per_s": {"rev-vdW-DF2": [6.5, 7.6, 8.4], "r²SCAN+rVV10": [5.3, 6.6, 7.6], "optB88-vdW": [6.9, 7.9, 8.7], "RPBE": [6.8, 7.9, 8.7], "range": [1.6, 1.3, 1.1], "range_without_RPBE": [1.6, 1.3, 1.1]}}}, "in_rev-vdW-DF2": {"apart": {"SiN*": "N to 2 Al and 1 Ni; Si to 2 Al and 2 Ni", "N*": "N to 3 Al and 2 Ni", "Si*": "Si to 2 Al and 2 Ni"}, "along_the_path": {"before": {"eV_against_the_top_on_the_structures_mesh": -1.0, "parting_N1–Si2_Å": 1.75, "bonded": "N to 2 Al and 1 Ni; Si to 2 Al and 2 Ni"}, "top": {"eV_against_the_top_on_the_structures_mesh": 0.0, "parting_N1–Si2_Å": 2.58, "bonded": "N to 2 Al and 2 Ni; Si to 2 Al and 2 Ni"}, "after": {"eV_against_the_top_on_the_structures_mesh": -0.12, "parting_N1–Si2_Å": 3.15, "bonded": "N to 2 Al and 3 Ni; Si to 2 Al and 2 Ni"}}, "at_the_top": {"bonds_to_the_slab_Å": {"N1–Al(s)": [1.82, 1.82], "N1–Ni(s)": [2.07, 2.18], "Si2–Ni(s)": [2.29, 2.34], "Si2–Al(s)": [2.68, 2.69]}, "bader_charge_e": -1.74, "bader_charges_e": {"N1": -1.82, "Si2": 0.08}, "work_function_eV": {"clean": 4.89, "with_it": 4.91}, "d_band_centre_of_the_bonded_atoms_when_clean_eV": -1.53, "largest_move_of_a_slab_atom_Å": 0.33, "wavenumbers_cm-1": "70i 181 196 273 283 742", "structure_Å": "N1 0.00 0.00 0.65; Si2 -0.73 2.25 1.68; Al(s) 1.15 1.27 0.04; Al(s) -0.95 -1.46 0.11; Ni(s) -1.61 1.05 -0.13; Ni(s) 1.63 -1.22 -0.12; Al(s) -2.46 3.44 0.00; Ni(s) 0.12 3.50 -0.04"}}, "run_times": ["a search for a fragment's poses with the learned potential PET-MAD (66 atoms): 127 s on 16 vCPUs (Intel Xeon).", "a search for a step's saddles with the learned potential PET-MAD (66 atoms): 368 s on 16 vCPUs (Intel Xeon).", "rev-vdW-DF2 search for a saddle and its ends in our DFT code, with the learned potential PET-MAD choosing the steps (66 atoms): 253 s on 16 vCPUs (AMD EPYC).", "rev-vdW-DF2 relaxation of a slab in our DFT code (64 atoms): 23 s on 16 vCPUs (AMD EPYC).", "rev-vdW-DF2 single point on a slab in our DFT code, with a search for lower electronic states, 3 runs (64 to 66 atoms): 11 to 150 s each on 16 vCPUs (AMD EPYC).", "r²SCAN+rVV10 single point on a slab in our DFT code, with a search for lower electronic states, 2 runs (64 to 66 atoms): 71 to 158 s each on 16 vCPUs (AMD EPYC, Intel Xeon).", "optB88-vdW single point on a slab in our DFT code, with a search for lower electronic states, 2 runs (64 to 66 atoms): 18 to 24 s each on 16 vCPUs (AMD EPYC).", "RPBE single point on a slab in our DFT code, with a search for lower electronic states, 2 runs (64 to 66 atoms): 17 to 22 s each on 16 vCPUs (AMD EPYC).", "searches for saddles and their ends with a learned potential, and not DFT (66 atoms): 19 s on one shared H100.", "rev-vdW-DF2 force constants of an adsorbate by finite differences in our DFT code (66 atoms): 335 s on 16 vCPUs (Intel Xeon)."]}